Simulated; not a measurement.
{"formula": "BaMg4In", "space_group": "Cmcm", "property": "optical response and colour of a metal", "method": {"name": "r²SCAN", "program": "dft", "known_error": "In our tests on 21 metals, its reflectance near 633 nm missed the measured one by 4 percentage points in the median, but by 19 to 28 in copper, TiN and AuAl₂, and in an earlier test by 38 in VN."}, "notes": ["The spectrum is that of independent particles, without local fields or spin–orbit coupling. The free electrons' damping isn't calculated, but taken as 0.1 eV. The transitions between bands are smeared by 0.1 eV, and their lifetimes, which would smooth peaks and dips, are left out.", "A reflectance is a flat surface's at normal incidence, and the colour is that of its mirror reflection in daylight. They and ε are means over polarisations. The film is free-standing and has that mean ε, and the sunlight is AM1.5G. The sphere is far smaller than the wavelength, and a value for a range is a mean over photon energy.", "The lowest plasmon is taken as the first energy at which ε₁ rises through zero with an ε₂ under 2, or under 5 if that zero is sharp. The strongest peak of energy loss can lie far higher. Over 8 eV ε₁ often grazes zero, so the plasmon can be many eV wide, and another zero could have counted. Its energy hasn't been tested against measurement."], "structure": {"cell": {"a": 4.852, "b": 18.396, "c": 7.806}, "sites": [["Ba", "4c", 0, 0.3736, 0.25], ["Mg", "4a", 0, 0, 0], ["Mg", "4c", 0, 0.5736, 0.25], ["Mg", "8f", 0, 0.1779, 0.062], ["In", "4c", 0, 0.7305, 0.25]], "relaxed_in": "r²SCAN", "starting_structure": "a calculated one from the Alexandria database"}, "values": {"unscreened_plasma_energy_of_free_electrons_eV": 3.43, "least_unscreened_plasma_energy_over_polarisations_eV": 2.85, "polarisation_of_plasmon_and_onset": "along a", "lowest_plasmon_eV": 10.03, "interband_onset_eV": null, "reflectance_percent": {"450 nm": 65, "550 nm": 64, "633 nm": 60, "650 nm": 60}, "permittivity_at_633_nm": {"ε1": -5.2, "ε2": 22}, "interband_ε2": {"0.5 eV": 58, "0.75 eV": 40, "1 eV": 36, "1.25 eV": 25, "1.5 eV": 22, "2 eV": 22, "3 eV": 9.0, "5 eV": 2.4}, "plasmonic_quality_−ε1/ε2_at_633_nm": 0.23, "colour_CIELAB": {"L*": 84, "a*": -1, "b*": -2, "C*": 2}, "sunlight_absorbed_by_an_opaque_piece_percent": 36, "daylight_through_a_10_nm_film_percent": 21, "width_of_hyperbolic_range_eV": 0.0, "absorption_of_a_small_sphere_in_water_um2_per_um3": {"400 to 700 nm": 16, "700 to 1350 nm": 5.6}, "mean_interband_ε2_from_800_to_2500_nm": 34}, "ground_state": {"method": "r²SCAN", "program": "dft", "energy_above_hull_meV_per_atom": 79, "magnetic_order": "none"}, "notes_on_the_results": {"notes": ["The free electrons' plasma energy is 3.43 eV (4.3 along a, 3.0 along b and 2.8 along c). The plasmon is given for light polarised along a, where the crystal conducts best. With the transitions between bands, the lowest plasmon lies at 10.03 eV, where that polarisation's ε₁ rises through zero and ε₂, with the free electrons' part, is 0.20.", "For light polarised along a, the ε₂ of the transitions between bands is already over 1 at 0.3 eV, the lowest energy that is looked at, so no onset is given. A clear window, in which it stays under 1 just above the plasmon, is looked for only where the plasmon lies under 5 eV.", "At 633 nm, depending on the polarisation, it reflects 57% along a, 65% along b and 59% along c, a contrast of 8 points.", "The absorption of a small sphere of it in water has no strong, clear peak between 0.5 and 5 eV, but rises to 228 μm² per μm³ by 5 eV. The sphere's plasmon needs ε₁ near −3.5 and a small ε₂.", "From 1.55 eV to 1.60 eV, ε₁ is negative for one polarisation and positive for another. But to count as hyperbolic it has to be larger in size than ε₂ in both, and no such range is 0.05 eV wide. Within that stretch it comes nearest at 1.56 eV, where ε is −1.7 + 19i along a, −6.2 + 26i along b and 0.16 + 24i along c."]}, "run_times": {"this_property": ["r²SCAN single point with independent-particle optics (12 atoms, 162 k-points, 170 bands, k·p interpolation between the k-points): 2.3 min on 4 vCPUs (Intel Xeon)."]}}